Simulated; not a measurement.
{"formula": "TbNi4B", "space_group": "P6/mmm", "property": "Bader charges", "method": {"name": "r²SCAN, with Bader's analysis of the density", "program": "our DFT code", "known_error": "In our tests on ten compounds of lanthanides with 4f in the core, our DFT code's charge on the lanthanide was 0.03 to 0.08 e higher than VASP's, and no other element's differed by more."}, "notes": ["Sites are numbered by element in the order of the structure's list, and are given only where an element's atoms differ by 0.05 e or more.", "A Bader charge is not an oxidation state: in a salt it's usually smaller, and in an alloy it also counts how the atoms share the space.", "Our own script averages the atoms' charges, and gives any maximum of the density on a bond between two like atoms of a non-metal or metalloid to those atoms.", "Electrons between the atoms, as in an electride, count as an atom's unless the density has a maximum there.", "The remaining notes are on the crystal's structure and ground state.", "Tb is calculated as trivalent, with its 4f electrons held in the core, so their moment and levels are left out. Its PAW file is pslibrary's, regenerated with an added f projector that was set by agreement with VASP."], "values": {"mean_charges_e": {"Tb": 1.57, "Ni": -0.31, "B": -0.33}, "charges_of_unlike_sites_e": {"Ni1": -0.35, "Ni2": -0.3}, "mean_basin_volumes_Å3": {"Tb": 15.3, "Ni": 12.5, "B": 7.7}}, "structure": {"cell": {"a": 4.944, "c": 6.884}, "sites": [["Tb", "1a", 0, 0, 0], ["Tb", "1b", 0, 0, 0.5], ["Ni", "2c", "1/3", "2/3", 0], ["Ni", "6i", 0.5, 0, 0.2918], ["B", "2d", "1/3", "2/3", 0.5]], "relaxed_in": "r²SCAN", "starting_structure": "a calculated one from the Materials Project"}, "ground_state": {"method": "r²SCAN", "program": "our DFT code", "energy_above_hull_meV_per_atom": 0, "magnetic_order_without_4f_moments": "none"}, "run_times": {"this_property": ["Our DFT code, r²SCAN single point with Bader charges (12 atoms, 700 k-points): 45 s on 4 vCPUs (AMD EPYC)."]}}